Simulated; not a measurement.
{"formula": "C13H22B2N2Zn", "space_group": "P-1", "property": "spin–orbit splittings at the band edges", "method": {"name": "r²SCAN with spin–orbit coupling", "program": "dft", "known_error": "In our tests on 11 semiconductors with no atom heavier than tellurium, r²SCAN's split-off energies were typically 5% under the measured ones (in Carrier and Wei, arXiv:cond-mat/0403409), while its gaps are usually too narrow, and its spin splittings have had only one test against measurement (Sakano et al., arXiv:1205.3005)."}, "notes": ["The bands, and so the gap, were made self-consistent with spin–orbit coupling, with no atom moved.", "The crystal has an inversion, which with time reversal keeps every level twofold, so no band's spins are split.", "Coordinates of k are in the reciprocal axes of the conventional cell.", "The remaining notes are on the crystal's structure and ground state.", "The gap in r²SCAN+rVV10 is typically 20 to 30% too narrow, by our tests."], "structure": {"cell": {"a": 5.116, "b": 10.741, "c": 12.711, "alpha": 93.07, "beta": 90.66, "gamma": 94.55}, "sites": [["N", "2i", 0.2287, 0.2599, 0.1271], ["N", "2i", 0.2366, 0.256, 0.3921], ["H", "2i", 0.051, 0.0841, 0.4198], ["H", "2i", 0.1015, 0.4632, 0.8129], ["H", "2i", 0.0644, 0.0821, 0.0881], ["H", "2i", 0.139, 0.4621, 0.6525], ["H", "2i", 0.1575, 0.4612, 0.2765], ["H", "2i", 0.0892, 0.7319, 0.3399], ["H", "2i", 0.1135, 0.9825, 0.7516], ["H", "2i", 0.0956, 0.7238, 0.1325], ["H", "2i", 0.2279, 0.6132, 0.7422], ["H", "2i", 0.2406, 0.8361, 0.6666], ["H", "2i", 0.2194, 0.8827, 0.1469], ["H", "2i", 0.2456, 0.8389, 0.8271], ["H", "2i", 0.2229, 0.8893, 0.3379], ["H", "2i", 0.2484, 0.5971, 0.4738], ["H", "2i", 0.2811, 0.5836, -0.0041], ["H", "2i", 0.3293, 0.0504, 0.5766], ["H", "2i", 0.3414, 0.0503, 0.9303], ["H", "2i", 0.3864, 0.1824, 0.7569], ["H", "2i", 0.4962, 0.9436, 0.7498], ["H", "2i", 0.416, 0.4364, 0.153], ["H", "2i", 0.4489, 0.4254, 0.3767], ["H", "2i", 0.4712, 0.6627, 0.2384], ["Zn", "2i", 0.0051, 0.2747, 0.2607], ["B", "2i", 0.0727, 0.5165, 0.7325], ["B", "2i", 0.2694, 0.9027, 0.7492], ["C", "2i", 0.2066, 0.1528, 0.4473], ["C", "2i", 0.21, 0.1541, 0.0653], ["C", "2i", 0.275, 0.7863, 0.14], ["C", "2i", 0.2717, 0.792, 0.3395], ["C", "2i", 0.3627, 0.1345, 0.5334], ["C", "2i", 0.3655, 0.1368, 0.9787], ["C", "2i", 0.4035, 0.6696, 0.4935], ["C", "2i", 0.4069, 0.3516, 0.1025], ["C", "2i", 0.4259, 0.6599, 0.9817], ["C", "2i", 0.4286, 0.3431, 0.4223], ["C", "2i", 0.4262, 0.7607, 0.2403], ["C", "2i", 0.435, 0.7757, 0.4352], ["C", "2i", 0.4431, 0.7695, 0.0458]], "relaxed_in": "r²SCAN+rVV10", "starting_structure": "a measured one from the Crystallography Open Database"}, "values": {"r²SCAN_gap_without_the_coupling_eV": 4.25, "r²SCAN_gap_with_the_coupling_eV": 4.25, "valence_top_at": "zone-boundary point k = (0.5, 0, 0)", "conduction_bottom_at": "Γ", "valence_spin_splitting_meV": 0, "valence_spin_splitting_coefficient_α_eV_Å": 0, "conduction_spin_splitting_meV": 0, "conduction_spin_splitting_coefficient_α_eV_Å": 0}, "ground_state": {"method": "r²SCAN+rVV10", "program": "dft", "energy_above_hull_meV_per_atom": 253, "magnetic_order": "none"}, "notes_on_the_results": {"notes": ["Without the coupling, neither edge is a threefold level that lies clear of the other bands, so no split-off energy is given.", "The remaining notes are on the crystal's structure and ground state.", "Its volume ends 6% smaller than in the measured structure from which it began. The calculation leaves out thermal and zero-point expansion."]}, "run_times": {"this_property": ["r²SCAN single point, 2 runs (80 atoms): 13 s (16 k-points) and 29 s (64 k-points) on 16 vCPUs (AMD EPYC).", "r²SCAN single point with band energies, 2 runs (80 atoms, 16 k-points): 29 s (bands at 45 k-points) and 31 s (bands at 60 k-points) on 16 vCPUs (AMD EPYC).", "r²SCAN+SOC single point with band energies (80 atoms, 16 k-points, with a search for the band edges over many further k-points): 35 s on 16 vCPUs (AMD EPYC).", "Together these used 37 vCPU-minutes."]}}